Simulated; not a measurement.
{"material": "amorphous SiO₂/largely crystalline HfO₂ with an oxide layer of 75% Mo and 25% Tc", "family": "dipole layers between amorphous silica and largely crystalline hafnia", "design": {"dopant": "Tc", "codopant": "Mo", "share": 75}, "added_cations_1e14_per_cm2": {"Mo": 5.44, "Tc": 1.81}, "method": "Learned potentials made this structure. NEP89 quenched the two films, and PET-MAD relaxed them, and then, with every mass set to 25 u, melted the middle of the stack at 5000 K, held it at 3200 K for 4.5 ps, cooled it to 1400 K in 9 ps and then to 100 K, and relaxed it. r²SCAN at 500 eV (PAW, Γ point, dipole correction) then relaxed it for up to 12 steps, towards 0.12 eV/Å. Atoms tagged 0 stayed where the potentials put them, and those tagged 2 moved as one body. The undoped stacks' and crystalline oxides' values were calculated beforehand in the DFT code, with the same PAW files. A threshold shift is the vacuum step of a blank, which is the same stack with a layer of HfO₂, less this stack's. In trials with Tc alone, no chain of bonds joined the silica to the hafnia in 8 of 11 cells. The shift of such a cell is that of two separate faces with the oxide between them, and not of a bonded gate stack.", "check_against_measurements": "This method missed its check: for six elements, differences between mean shifts were 0.32 V off, where 0.25 was allowed and predicting no change gives 0.44. That supports a large change's direction, and not its size. The other quantities are unchecked. No measured shift was compared for Mo. No measured shift was compared for Tc.", "limits": "There is no silicon channel, gate metal or fixed charge, and the layer was put at the interface by hand. The potentials have no explicit long-range electrostatics. PET-MAD's energies favour large dipoles more than r²SCAN's do, so it probably exaggerates differences between layers. The slab's free faces can set its gap. The melt's height is fixed by an assumed volume for each oxide, which the added thickness mostly repeats.", "note": "This is one small glass. Its step scatters from glass to glass by 0.6 to 1.2 V, depending on the layer, so only the mean of many is a prediction. A state's shares are as the DFT code divides it among the atoms, and another division would give other shares.", "zero_of_the_shifts": "The blank only adds HfO₂ to HfO₂, which should shift nothing, yet its vacuum step lies 0.26 ± 0.05 V from that of the stack with no layer, for an unknown cause. So the zero of these shifts is unsure by about that much, and those from the blank were mostly more negative than the measured ones.", "r2SCAN": {"vacuum_step_hafnia_less_silica_eV": -0.708, "slab_gap_eV": 1.389, "highest_filled_state_shares": {"O": 0.96, "Si": 0.0, "Hf": 0.04, "Mo": 0.0, "Tc": 0.0}, "lowest_empty_state_shares": {"O": 0.48, "Si": 0.0, "Hf": 0.03, "Mo": 0.02, "Tc": 0.47}, "threshold_shift_V": -0.918, "largest_force_left_eV_per_angstrom": 0.571, "dopants": {"Mo": {"effective_coordination_number": 4.11, "oxygen_bond_angstrom": 1.793, "share_of_its_oxygens_on_Si": 0.12, "share_of_its_oxygens_on_Hf": 0.56}, "Tc": {"effective_coordination_number": 3.94, "oxygen_bond_angstrom": 1.718, "share_of_its_oxygens_on_Si": 0.0, "share_of_its_oxygens_on_Hf": 0.5}}, "Si_O_Si_bridges": 46, "oxygens_on_one_Si": 4, "O_O_bonds": 0}, "structure_from_the_learned_potentials": {"cell_angstrom": [10.5, 10.5, 31.0], "elements": "O Si O O O O O O O O O O O Si Si Si O O Si Si O O O O Si Si O Si Si O Si O Si O O O O Si O Si Si O O O Si O O O O O Si O O O O O O O Si O Si O Si O O Si Si Si Si O O O O Hf O O O Hf O O O Hf O O Hf O O Hf Hf O O Hf O O O O Hf O O O O Hf Hf O Hf O Hf Hf O Hf O O O Hf O O Hf O O Hf O O O Hf Hf O Hf O O O O Hf Hf O O Hf O O O O O Hf O O O O O O Mo O O O O O Mo O Tc O O O O O O O Mo O O O O O O Mo Tc Mo Mo O O", "tags": "100110001110111100110010000011100110110001111101011010011110000111001100121121222111221122211111122121222221211212221121221121112212211221112221111111111111111111111111111111111", "positions_angstrom": [[6.377, 7.314, 14.433], [8.002, 7.991, 5.953], [7.133, 3.147, 7.324], [8.003, 6.476, 9.303], [1.208, 6.173, 10.465], [8.863, 3.274, 5.416], [6.727, 7.056, 5.566], [1.797, 2.548, 8.403], [10.188, 7.317, 12.177], [2.727, 3.366, 18.749], [3.251, 7.725, 9.83], [3.029, 1.208, 6.489], [10.166, 9.962, 12.042], [5.804, 0.848, 13.634], [9.941, 3.331, 11.64], [3.446, 6.818, 13.25], [7.755, 9.486, 5.291], [6.931, 1.698, 5.067], [4.91, 4.958, 11.354], [3.596, 9.821, 12.05], [6.109, 5.636, 7.699], [7.339, 0.576, 7.427], [10.417, 3.429, 10.093], [2.779, 5.827, 8.304], [5.842, 5.8, 6.112], [6.678, 1.872, 8.194], [9.803, 2.257, 7.872], [6.895, 0.259, 5.868], [4.392, 8.801, 9.364], [1.977, 6.192, 12.985], [0.703, 6.073, 12.006], [10.271, 7.116, 8.084], [10.006, 3.238, 6.553], [3.441, 8.316, 12.629], [5.594, 3.508, 11.621], [5.298, 10.439, 5.871], [5.948, 5.669, 10.379], [6.89, 2.542, 11.336], [10.113, 4.796, 6.999], [2.876, 5.554, 6.705], [8.895, 7.682, 8.742], [6.978, 2.06, 9.774], [8.32, 3.211, 11.724], [4.462, 9.78, 10.662], [9.435, 8.608, 11.59], [0.214, 2.017, 12.248], [8.03, 8.326, 7.537], [3.484, 4.989, 10.588], [1.516, 6.285, 6.12], [7.967, 8.57, 12.342], [0.678, 0.616, 11.539], [4.183, 9.732, 8.036], [6.673, 1.277, 12.334], [0.881, 2.665, 5.904], [4.234, 6.1, 5.981], [9.24, 8.651, 9.986], [3.714, 6.831, 14.829], [2.189, 0.092, 11.794], [2.684, 6.193, 9.828], [3.01, 3.944, 6.511], [10.464, 6.344, 6.66], [6.355, 4.455, 5.296], [4.367, 0.51, 7.074], [10.42, 4.699, 12.344], [0.462, 0.862, 9.932], [6.405, 6.443, 9.074], [2.219, 2.569, 6.823], [7.271, 3.165, 5.711], [0.368, 2.247, 9.094], [5.73, 7.924, 9.079], [9.401, 7.14, 5.654], [5.075, 1.674, 7.977], [7.996, 10.193, 21.619], [9.133, 10.172, 25.505], [6.712, 10.217, 14.552], [2.654, 9.49, 21.461], [5.632, 8.708, 24.112], [5.672, 3.076, 21.698], [2.133, 0.931, 23.925], [2.133, 3.456, 24.114], [7.383, 0.965, 25.881], [9.881, 1.386, 18.038], [7.647, 8.418, 19.787], [6.912, 3.044, 17.2], [7.382, 7.59, 24.402], [3.881, 6.216, 25.873], [9.119, 6.272, 20.349], [6.855, 10.312, 19.811], [2.133, 10.173, 25.506], [3.884, 9.024, 25.933], [9.131, 0.926, 23.922], [1.84, 0.857, 21.687], [7.403, 2.286, 22.319], [8.849, 8.304, 15.129], [0.302, 4.949, 22.118], [5.251, 9.235, 20.7], [0.654, 3.682, 20.496], [3.883, 0.966, 25.877], [2.133, 8.706, 24.114], [2.75, 0.781, 17.018], [5.633, 6.182, 23.92], [6.86, 6.626, 20.244], [3.882, 2.341, 24.406], [9.132, 3.451, 24.117], [5.633, 4.925, 25.502], [7.38, 3.776, 25.932], [3.881, 7.592, 24.403], [3.388, 5.297, 19.352], [7.382, 9.024, 25.928], [9.21, 8.594, 21.384], [3.877, 2.325, 22.277], [0.384, 3.773, 25.932], [2.647, 9.02, 15.901], [5.634, 10.174, 25.505], [9.134, 8.703, 24.114], [0.38, 6.214, 25.882], [9.163, 1.404, 21.532], [7.718, 7.272, 22.165], [9.136, 6.175, 23.921], [1.819, 6.252, 21.94], [2.127, 6.18, 23.923], [3.883, 3.775, 25.931], [2.51, 4.557, 21.076], [6.597, 1.12, 16.508], [0.382, 7.586, 24.407], [7.149, 5.498, 18.544], [8.793, 5.212, 22.042], [3.613, 5.748, 17.419], [0.383, 9.022, 25.933], [7.382, 6.217, 25.873], [5.696, 1.592, 20.251], [2.132, 4.924, 25.505], [7.382, 2.338, 24.407], [8.533, 1.009, 19.529], [6.367, 10.299, 17.922], [0.383, 2.338, 24.406], [5.632, 3.458, 24.111], [1.225, 7.574, 17.602], [0.534, 2.302, 22.292], [0.804, 5.224, 19.118], [5.635, 0.932, 23.924], [9.133, 4.923, 25.505], [0.38, 0.963, 25.877], [0.319, 7.58, 22.297], [3.708, 7.325, 22.207], [0.496, 10.24, 17.629], [0.559, 1.778, 19.862], [4.874, 6.691, 19.899], [4.104, 2.228, 19.168], [8.555, 4.826, 15.845], [8.541, 1.077, 16.639], [9.24, 3.572, 18.161], [5.523, 7.751, 17.03], [4.632, 5.857, 12.665], [7.513, 8.544, 14.143], [9.19, 3.487, 20.918], [2.007, 1.86, 15.854], [6.029, 5.17, 16.123], [3.011, 3.135, 15.432], [3.267, 9.02, 18.772], [2.353, 7.013, 20.079], [4.441, 0.165, 13.136], [0.091, 10.324, 21.669], [4.856, 3.891, 19.9], [10.449, 6.84, 18.776], [0.555, 2.472, 16.64], [6.815, 4.885, 21.467], [3.068, 1.006, 19.942], [4.831, 1.867, 17.652], [5.65, 1.866, 14.836], [1.608, 0.97, 14.487], [3.733, 8.362, 20.649], [7.942, 4.422, 17.346], [2.033, 9.246, 17.445], [4.843, 6.411, 16.254], [10.316, 8.416, 19.64], [9.228, 6.565, 17.642]]}, "structure_after_r2SCAN": {"cell_angstrom": [10.5, 10.5, 31.0], "elements": "O Si O O O O O O O O O O O Si Si Si O O Si Si O O O O Si Si O Si Si O Si O Si O O O O Si O Si Si O O O Si O O O O O Si O O O O O O O Si O Si O Si O O Si Si Si Si O O O O Hf O O O Hf O O O Hf O O Hf O O Hf Hf O O Hf O O O O Hf O O O O Hf Hf O Hf O Hf Hf O Hf O O O Hf O O Hf O O Hf O O O Hf Hf O Hf O O O O Hf Hf O O Hf O O O O O Hf O O O O O O Mo O O O O O Mo O Tc O O O O O O O Mo O O O O O O Mo Tc Mo Mo O O", "tags": "100110001110111100110010000011100110110001111101011010011110000111001100121121222111221122211111122121222221211212221121221121112212211221112221111111111111111111111111111111111", "positions_angstrom": [[6.334, 7.377, 14.405], [8.002, 7.991, 5.953], [7.133, 3.147, 7.324], [7.988, 6.493, 9.314], [1.189, 6.199, 10.438], [8.863, 3.274, 5.416], [6.727, 7.056, 5.566], [1.797, 2.548, 8.403], [10.126, 7.287, 12.132], [2.719, 4.458, 18.745], [3.254, 7.749, 9.831], [3.029, 1.208, 6.489], [10.201, 9.921, 12.022], [5.857, 0.906, 13.698], [9.925, 3.357, 11.618], [3.402, 6.956, 13.263], [7.755, 9.486, 5.291], [6.931, 1.698, 5.067], [4.878, 5.062, 11.399], [3.612, 9.951, 12.068], [6.109, 5.636, 7.699], [7.339, 0.576, 7.427], [10.434, 3.436, 10.082], [2.779, 5.827, 8.304], [5.842, 5.8, 6.112], [6.678, 1.872, 8.194], [9.803, 2.257, 7.872], [6.895, 0.259, 5.868], [4.392, 8.833, 9.38], [1.955, 6.3, 12.96], [0.694, 6.095, 11.981], [10.271, 7.116, 8.084], [10.006, 3.238, 6.553], [3.443, 8.441, 12.624], [5.581, 3.619, 11.639], [5.298, 10.439, 5.871], [5.893, 5.767, 10.394], [6.867, 2.644, 11.338], [10.113, 4.796, 6.999], [2.876, 5.554, 6.705], [8.895, 7.682, 8.742], [6.938, 2.103, 9.785], [8.302, 3.335, 11.669], [4.441, 9.847, 10.658], [9.419, 8.602, 11.547], [0.101, 1.998, 12.224], [8.03, 8.326, 7.537], [3.455, 5.042, 10.63], [1.516, 6.285, 6.12], [7.924, 8.558, 12.206], [0.653, 0.627, 11.533], [4.183, 9.732, 8.036], [6.673, 1.443, 12.399], [0.881, 2.665, 5.904], [4.234, 6.1, 5.981], [9.274, 8.682, 9.94], [3.534, 7.089, 14.858], [2.186, 0.21, 11.849], [2.673, 6.223, 9.822], [3.01, 3.944, 6.511], [10.464, 6.344, 6.66], [6.355, 4.455, 5.296], [4.367, 0.51, 7.074], [10.477, 4.69, 12.342], [0.465, 0.86, 9.923], [6.389, 6.478, 9.069], [2.219, 2.569, 6.823], [7.271, 3.165, 5.711], [0.37, 2.247, 9.09], [5.735, 7.97, 9.07], [9.401, 7.14, 5.654], [5.075, 1.674, 7.977], [7.692, 11.202, 21.977], [8.828, 11.214, 25.833], [6.802, 10.213, 14.333], [2.338, 10.569, 21.658], [5.327, 9.751, 24.44], [5.369, 4.083, 22.014], [1.827, 1.974, 24.253], [1.828, 4.499, 24.441], [7.078, 2.008, 26.209], [9.674, 2.329, 18.379], [7.365, 9.414, 20.175], [6.597, 3.926, 17.517], [7.076, 8.632, 24.729], [3.576, 7.258, 26.201], [8.812, 7.283, 20.732], [6.609, 11.307, 20.159], [1.828, 11.216, 25.834], [3.579, 10.066, 26.261], [8.826, 1.968, 24.25], [1.561, 1.964, 21.966], [7.082, 3.296, 22.656], [8.882, 8.324, 14.974], [0.009, 5.967, 22.457], [4.914, 10.278, 20.929], [0.256, 4.754, 20.786], [3.578, 2.008, 26.204], [1.828, 9.749, 24.442], [2.534, 1.616, 17.047], [5.328, 7.225, 24.248], [6.567, 7.642, 20.646], [3.577, 3.383, 24.734], [8.827, 4.494, 24.445], [5.328, 5.968, 25.83], [7.074, 4.818, 26.259], [3.576, 8.635, 24.731], [3.169, 6.319, 19.612], [7.076, 10.066, 26.256], [8.942, 9.617, 21.736], [3.558, 3.349, 22.58], [0.079, 4.815, 26.259], [2.404, 9.767, 16.118], [5.328, 11.217, 25.833], [8.829, 9.745, 24.441], [0.075, 7.256, 26.209], [8.853, 2.416, 21.926], [7.415, 8.3, 22.526], [8.831, 7.218, 24.248], [1.526, 7.251, 22.256], [1.822, 7.223, 24.251], [3.578, 4.818, 26.259], [2.169, 5.585, 21.251], [6.386, 1.967, 16.854], [0.077, 8.629, 24.735], [6.894, 6.379, 18.996], [8.486, 6.227, 22.416], [3.221, 7.103, 17.743], [0.078, 10.065, 26.261], [7.077, 7.259, 26.201], [5.475, 2.628, 20.515], [1.827, 5.967, 25.832], [7.076, 3.381, 24.735], [8.339, 1.973, 19.887], [6.288, 11.135, 18.237], [0.078, 3.38, 24.733], [5.327, 4.5, 24.439], [0.857, 8.58, 17.877], [0.224, 3.342, 22.614], [0.4, 6.237, 19.369], [5.33, 1.974, 24.252], [8.828, 5.966, 25.833], [0.075, 2.006, 26.205], [0.056, 8.595, 22.62], [3.392, 8.4, 22.513], [0.317, 11.232, 17.934], [0.379, 2.867, 20.165], [4.602, 7.712, 20.207], [3.914, 3.241, 19.386], [8.152, 5.873, 16.269], [8.338, 2.069, 16.977], [8.932, 4.505, 18.475], [5.211, 8.804, 16.647], [4.584, 5.97, 12.71], [7.509, 8.552, 14.031], [8.842, 4.494, 21.268], [1.801, 2.891, 16.107], [5.626, 6.067, 16.75], [2.911, 4.105, 15.761], [2.998, 9.982, 18.987], [2.062, 8.023, 20.375], [4.454, 0.315, 13.143], [-0.198, 11.377, 21.979], [4.594, 4.901, 20.222], [10.105, 7.886, 19.073], [0.448, 3.471, 17.075], [6.508, 5.905, 21.859], [2.811, 2.132, 20.187], [4.6, 2.586, 17.927], [5.712, 1.88, 14.967], [1.248, 2.223, 14.676], [3.4, 9.382, 20.929], [7.58, 5.334, 17.736], [1.802, 10.166, 17.643], [4.468, 7.294, 16.442], [10.009, 9.431, 19.99], [8.814, 7.7, 18.011]]}, "run_times": ["melt and quench of 2 cells with the learned potential PET-MAD, 64 runs (177 atoms): 2,484 to 8,202 s each on 4 vCPUs (AMD EPYC, Intel Xeon).", "r²SCAN relaxation, 128 runs (177 atoms): 149 to 1,150 s each on 16 vCPUs (AMD EPYC, Intel Xeon).", "HSE06 single point, 4 runs (177 atoms): 838 to 1,922 s each on 16 vCPUs (AMD EPYC, Intel Xeon)."]}